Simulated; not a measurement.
{"formula": "AgCl", "space_group": "Fm-3m", "property": "relaxed structure and formation energy", "method": {"name": "r²SCAN", "program": "our DFT code", "known_error": "On oxides and halides in our tests, it missed measured formation enthalpies by 0.07 eV per atom and volumes by 1% on average. Its competing phases and elements may have used any of our builds. Put on one zero, their energies agreed within 0.13 meV per atom in nine of ten, but about one magnetic run in fifty ended in another state."}, "notes": ["A learned potential took the relaxation's first steps, and DFT finished it. No distortion of lower symmetry was looked for, except any that an order of spins or orbitals brings, so the crystal may be unstable against one.", "The hull is built from a list of measured and predicted phases of these elements, in the same method. Most of those were relaxed by a learned potential and then loosely by DFT, which in a few left the potential's cell as it was.", "In our tests the cohesive energies of 22 transition metals missed by 0.4 eV per atom on average, and a compound carries its elements' errors in proportion.", "The formation energy is relative to fcc Ag and Cl₂ molecules.", "r²SCAN puts Cu's and Ag's filled d levels too high, so such a compound's gap is typically 1 to 2 eV too narrow, and can close."], "structure": {"cell": {"a": 5.546}, "sites": [["Ag", "4a", 0, 0, 0], ["Cl", "4b", 0.5, 0.5, 0.5]], "relaxed_in": "r²SCAN", "before_relaxation": {"source": "a measured one from the Crystallography Open Database", "space_group": "Fm-3m", "cell": {"a": 5.546}, "sites": [["Ag", "4a", 0, 0, 0], ["Cl", "4b", 0.5, 0.5, 0.5]]}}, "values": {"formation_energy_eV_per_atom": -0.642, "energy_above_hull_meV_per_atom": 0, "cohesive_energy_eV_per_atom": 2.73, "band_gap_eV": 1.48, "gap_is_direct": false, "least_direct_gap_eV": 3.56, "density_g_per_cm3": 5.58, "volume_Å3_per_atom": 21.32, "magnetic_order": "none", "dimensions_of_bonding": 3, "is_polar": false, "nearest_neighbours_Å": {"Ag–Cl": 2.77}, "neighbours": {"Ag": "6 Cl at 2.77 Å [AgCl₆ octahedron]", "Cl": "6 Ag at 2.77 Å"}, "shortest_distances_of_other_pairs_Å": {"Ag–Ag": 3.92}, "lowest_mixture_of_other_formulas": [{"formula": "Ag7Cl8", "space_group": "Fm-3m", "share_of_atoms": 0.938, "formation_energy_eV_per_atom": -0.631, "structure_is_by_analogy": true}, {"formula": "Ag", "share_of_atoms": 0.062}], "energy_above_that_mixture_meV_per_atom": -51}, "measured": ["Measured at an unlisted temperature: a = 5.546 Å (Hull and Keen, Physical Review B, 1999; COD 9011666). The relaxed volume is the same.", "The measured enthalpy of formation is −0.658 eV per atom, at 298 K, taken here to be of the form with space group Fm-3m (quoted by the Engineering ToolBox).", "The measured band gap is 3.25 eV, an indirect gap, at 4.2 K, by optical absorption, on a pure crystal, taken here to be of the form with space group Fm-3m (Joesten, thesis, 1966).", "The measured least direct gap is about 5.1 eV, at an unstated temperature, from the absorption edge (quoted by Vacek, Acta Universitatis Carolinae. Mathematica et Physica, 1969).", "The measured binding energy of the exciton is about 0.04 eV, for the indirect exciton (quoted by Rana et al., arXiv:2603.22575, 2026).", "The measured electron mass is 0.302 mₑ (quoted by Rui et al., Nanomaterials, 2018).", "The measured bulk modulus is 44 GPa, from the elastic constants (quoted by Toher et al., arXiv:1611.05714, 2016).", "The measured isotropic shear modulus is 8.03 GPa, from the elastic constants (quoted by Toher et al., arXiv:1611.05714, 2016).", "The measured isotropic Poisson's ratio is 0.414, from the elastic constants (quoted by Toher et al., arXiv:1611.05714, 2016).", "The measured melting point is 728 K (quoted by Mousatov and Hartnoll, arXiv:1908.04792, 2019).", "The measured heat capacity is 25.4 J/(K·mol of atoms), at 298 K, from a thermochemical table (quoted by the CRC Handbook of Chemistry and Physics, 2000).", "The measured standard entropy is 48.15 J/(K·mol of atoms), at 298 K, from a thermochemical table (quoted by the CRC Handbook of Chemistry and Physics, 2000).", "The measured linear thermal expansion is 32.9 × 10⁻⁶/K, at room temperature (quoted by Schick et al., arXiv:1701.03966, 2017).", "The measured thermal conductivity of the lattice is 1 W/(m K), at 300 K, by the transient plane source technique (quoted by Toher et al., arXiv:1407.7789, 2014).", "The measured highest zone-centre phonon that isn't an LO mode is 119 cm⁻¹, at 25 K, from reflection spectra, on a bulk crystal (Strimer and co-authors).", "The measured static permittivity is 9.55, at 2 K (quoted on the web site ucl.ac.uk).", "Another published value of the static permittivity is 11.15, at room temperature (quoted by Young and Frederikse, Journal of Physical and Chemical Reference Data, 1973).", "The measured electronic permittivity is 4 (quoted by Lorin et al., arXiv:2009.08699, 2020).", "The measured refractive index is 1.978, for light of 10.5 μm, at 23.9 °C (quoted by Ballard et al., University of Michigan Report 2389-11-S, 1959).", "The measured electron mobility is 49.5 cm²/(V s), at 25 °C, from the electrons' drift velocity, on crystals (Haynes and Shockley, Physical Review, 1951).", "The measured heat of fusion is 6.16 kJ per mole of atoms, at 730 K, by copper-block calorimetry, on a powder (Pankratz, Bureau of Mines Report of Investigations 7430, 1970).", "The measured elastic constants are C₁₁ = 75.8 GPa, C₁₂ = 39.1 GPa and C₄₄ = 6.89 GPa, at a low temperature, from ultrasonic speeds of sound, on a single crystal (quoted by Gusev, arXiv:1801.03241, 2018).", "A measured enthalpy of formation is usually for about 298 K, and from the elements in their standard states. It includes zero-point motion and the heat that the compound and its elements take up from 0 K, which a calculated formation energy leaves out.", "A measured gap includes the effects of vibrations and of spin–orbit coupling, which usually narrow it, and an optical one is lower again by the exciton's binding. Where the gap is indirect, a value that isn't said to be direct or indirect may be the lowest direct gap.", "Measured: band gap 3.25 eV.", "Measured: band gap 3.2 eV (rock-salt, 300 K, indirect).", "Measured: band gap 3.25 eV (NaCl structure, indirect, at low temperature).", "Measured: cohesive energy 533.3 kJ/mol, or 2.7636 eV per atom (298 K).", "Measured: cohesive energy 533.3 kJ/mol (298 K).", "Measured: cohesive energy 533.3 kJ/mol, or 2.7636 eV per atom (enthalpy of atomisation at 298.15 K).", "Measured: density 5.571 g/cm³ (chlorargyrite, X-ray).", "Measured: density 5.589 g/cm³ (273 K, given as specific gravity).", "Measured: density 5.56 g/cm³ (single crystal, 293 K).", "Measured: formation enthalpy -127.07 kJ/mol (298.15 K).", "Measured: formation enthalpy -127 kJ/mol (cubic, 298 K).", "Measured: formation enthalpy -127 kJ/mol, or -0.6581 eV/atom (298.15 K).", "Measured: smallest direct gap 5.15 eV (single crystal, direct transition at zone centre).", "Measured: volume 21.33 Å³/atom (diffraction)."], "notes_on_the_results": {"notes": ["Through its 6 Cl, Ag shares edges with 12 Ag, and corners with 6 Ag (Ag–Cl–Ag 180°).", "Only estimates put some other structures of this formula higher, so one may still be lower. They rest partly on a stored DFT result in VASP's r²SCAN+rVV10, shifted by a fit to the scale of our DFT code's r²SCAN, and partly on structures that a learned potential relaxed, and DFT didn't. The nearest are in space groups P6_3mc and F-43m, and are estimated to lie about 40 and 50 meV per atom higher.", "The relaxed crystal is itself among the listed phases, one from the Materials Project, and the Materials Project or the COD lists a sample in its space group.", "No moments survive from a start with parallel spins.", "The band gap is indirect, from L to Γ. The least direct gap lies at a point near k = (0.11, 0.11, 0). Here k is in the reciprocal axes of the conventional cell."]}, "run_times": {"relaxation_and_ground_state": ["Our DFT code, r²SCAN single point, 2 runs (2 atoms): 3 s (1,024 k-points) and 4 s (6×6×6 k-mesh, spin-polarised) on 4 vCPUs (Intel Xeon).", "Our DFT code, r²SCAN relaxation (2 atoms, 6×6×6 k-mesh, 4 steps): 4 s on 4 vCPUs (Intel Xeon).", "Our DFT code, r²SCAN single point with band energies, 6 runs (2 atoms, 6×6×6 k-mesh): from 3 s (bands at 68 k-points) to 10 s (bands at 15 k-points) on 4 vCPUs (Intel Xeon), summing to 38 s.", "Together these used 3.3 vCPU-minutes."]}}